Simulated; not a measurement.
{"formula": "Gd6AmO12", "space_group": "R-3", "property": "electric field gradients and quadrupole couplings", "method": {"name": "r²SCAN", "program": "dft", "known_error": "In our tests on 74 crystals, none a known magnet or with a U, 83 quadrupole couplings lay typically 10% from the measured ones, but small ones can be far off, and in four salts with nearly degenerate d orbitals Fe's Mössbauer splittings were mostly 1.6 to 3 times too large."}, "notes": ["The gradients are for atoms at rest. Vzz is the tensor's principal value of largest size. A coupling is the size of eQVzz/h, for the isotope's tabulated quadrupole moment Q (Stone, IAEA, INDC(NDS)-0833, 2021). A site's number counts its element's sites in the structure's order.", "Spin–orbit coupling is left out, which can move the gradients at and beside Gd and Am. In our tests it moved some heavy elements' by next to nothing, and Bi's in Bi₂Se₃ by over half.", "The gradient at Gd is less sure than the known error says: in our tests on three metals, Gd's was 0.4 to 1.6 times the measured one.", "The gradients are those of the magnetic state, whose order, uneven filling of the orbitals or slight distortion can give a site a gradient or an asymmetry that the structure's symmetry forbids. Where it makes a site's atoms differ, the largest is given. An NQR line leaves out the hyperfine field of that order, which would split it.", "The remaining notes are on the crystal's structure and ground state.", "Nearly all the compounds of Am from which the hull is built are copies of like elements' compounds, so a missing competing phase is likelier than usual.", "A partly filled 5f shell has several states in r²SCAN, and a calculation can end in one that is up to 0.1 eV per atom above the lowest, with another gap and another ranking of the magnetic orders. In our tests against measurement, r²SCAN bound trivalent americium too weakly, by about 0.8 eV for each Am atom, and tetravalent by 0.4. So it can make americium divalent where it really isn't.", "r²SCAN puts the filled 5f levels of americium too high and the empty ones too low, so the real gap may be much wider than r²SCAN's, as it was by 1.5 to 2 eV in our tests of three dioxides.", "r²SCAN can choose the wrong magnetic order, or give one to a crystal that really has none."], "caution": "The crystal's structure or ground state is in some doubt; see the notes after the results.", "structure": {"cell": {"a": 10.026, "c": 9.537}, "sites": [["Gd", "18f", 0.0414, 0.2536, 0.6431], ["Am", "3a", 0, 0, 0], ["O", "18f", 0.0331, 0.2229, 0.4004], ["O", "18f", 0.0409, 0.1958, 0.889]], "relaxed_in": "r²SCAN", "starting_structure": "a guess, made by putting other elements into another crystal's structure, with its cell estimated from like compounds, by learned potentials and a fit to DFT's volumes"}, "values": {"sites": {"Gd": {"Vzz_1e21_V_per_m2": -21.3, "asymmetry": 0.42, "isotope": "155Gd", "quadrupole_coupling_size_MHz": 654, "highest_NQR_line_MHz": 336}, "Am": {"Vzz_1e21_V_per_m2": null}, "O1": {"Vzz_1e21_V_per_m2": 2.18, "asymmetry": 0.72, "Vzz_axis": "at 84° to its shortest bond (to Gd)", "isotope": "17O", "quadrupole_coupling_size_MHz": 1.35, "highest_NQR_line_MHz": 0.374}, "O2": {"Vzz_1e21_V_per_m2": 4.24, "asymmetry": 0.57, "Vzz_axis": "towards a neighbouring Am", "isotope": "17O", "quadrupole_coupling_size_MHz": 2.62, "highest_NQR_line_MHz": 0.745}}}, "ground_state": {"method": "r²SCAN", "program": "dft", "energy_above_hull_meV_per_atom": 0, "magnetic_order": "antiferromagnetic"}, "notes_on_the_results": {"notes": ["In 10²¹ V/m², Vzz comes out as +23.7 (asymmetry 0.03) at Am. That isn't given as a value, since the f shell may be partly filled, and this calculation can't be relied on for which of its orbitals are filled.", "By Löwdin's projections, O1's p orbital along the axis of Vzz holds 1.64 electrons, and the two across it 1.67 each on average; O2's p orbital along the axis of Vzz holds 1.51 electrons, and the two across it 1.65 each on average. These counts move charge from anions to cations, so they compare only between sites with like neighbours, and to about 0.03 electron. In our tests an imbalance of under 0.2 electron followed the gradient poorly.", "The remaining notes are on the crystal's structure and ground state.", "The ground state's moments on americium are the spins alone, without the orbital moments that spin–orbit coupling brings. The real moments on americium, and their order, may be quite different, or they may vanish.", "The ground state's band edges weren't searched for again with spin–orbit coupling, so its gap with that may be too wide."]}, "run_times": {"this_property": ["r²SCAN single point with electric field gradients (38 atoms, 80 k-points, spin-polarised): 2.9 min on 16 vCPUs (Intel Xeon).", "r²SCAN single point (38 atoms, 80 k-points, spin-polarised): 4.9 min on 16 vCPUs (Intel Xeon).", "Together these used 2.1 vCPU-hours."]}}